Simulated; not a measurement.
{"formula": "La5V3O7Se6", "space_group": "Pmmn", "property": "magnetic moments under pressure", "method": {"name": "r²SCAN, from cells of slightly less and more volume with the shape and atoms relaxed, at 0 K", "program": "dft", "known_error": "In our tests of r²SCAN on three strongly magnetic metals, the net moment's fall with pressure was within 12% of the measured one in two of them, but three times too small in YFe₂, and in 29 crystals whose d ln m/d ln V was 1 or more, another meta-GGA found no magnetic order in half, and typically differed by a factor of two in the rest."}, "notes": ["The remaining notes are on the crystal's structure and ground state.", "One compound that might be among its lowest competing phases, La₁₃V₇O₁₅Se₁₆ (space group Cmc2_1, with 102 atoms in its primitive cell), went uncalculated, so the energy above the hull may be too low.", "Without a U, r²SCAN can turn an insulating oxide or halide with moments into a metal.", "r²SCAN can give a metal moments that are too large, or that the real one lacks, and can choose the wrong order."], "caution": "Some of these results are doubtful; see the notes after them.", "values": {"log_moment_slope_with_log_volume": 0.29, "hydrostatic_bulk_modulus_GPa": 89.3}, "structure": {"origin_choice": 2, "cell": {"a": 3.917, "b": 18.22, "c": 10.526}, "sites": [["La", "2a", 0.25, 0.25, 0.2255], ["La", "4e", 0.25, 0.0847, 0.5906], ["La", "4e", 0.25, 0.6355, 0.0192], ["V", "2b", 0.25, 0.75, 0.3124], ["V", "4e", 0.25, 0.0572, 0.2517], ["O", "2b", 0.25, 0.75, 0.8998], ["O", "4e", 0.25, 0.1274, 0.1157], ["O", "4e", 0.25, 0.5024, 0.3944], ["O", "4e", 0.25, 0.6515, 0.2927], ["Se", "2a", 0.25, 0.25, 0.5347], ["Se", "2a", 0.25, 0.25, 0.8622], ["Se", "4e", 0.25, 0.0148, 0.8553], ["Se", "4e", 0.25, 0.6318, 0.6425]], "relaxed_in": "r²SCAN", "starting_structure": "a measured one from the Crystallography Open Database"}, "ground_state": {"method": "r²SCAN", "program": "dft", "energy_above_hull_meV_per_atom": 0, "magnetic_order": "ferromagnetic", "kind_of_order_is_decided_in_this_method": false}, "notes_on_the_results": {"notes": ["With 2% less and more volume (steps of 0.02 in ln V), and the shape and atoms relaxed, in the same magnetic order, the pressure changes by +1.96 and −1.61 GPa, which is a bulk modulus of 89.3 GPa. Each 1% of volume changes a by 0.21%, b by 0.24% and c by 0.55%.", "The integral of the spin density's size, which is 0.23 μB per atom, changes by −0.55% when squeezed and by +0.59% when stretched, so d ln m/d ln V is 0.29. The net moment doesn't change.", "Its elastic constants didn't settle whether the structure is mechanically stable, and these results are for it with its symmetry kept.", "The remaining notes are on the crystal's structure and ground state.", "The magnetic order is undecided, since the lowest states are too close to rank with confidence.", "The ground state's Fermi level lies about 0.1 eV above a gap of about 0.6 eV, with 2 electrons between them for every 42 atoms."]}, "run_times": {"this_property": ["r²SCAN relaxation in a fixed cell, 8 runs (42 atoms, 120 k-points, spin-polarised): from 4.2 min (5 steps) to 6.0 min (7 steps) on 16 vCPUs, summing to 39 min."]}}